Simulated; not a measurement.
{"material": "amorphous Si₇₉Al₂₁ oxynitride with 78% N", "family": "silicate glasses and oxynitrides", "design": {"base": "Si", "second": "Al", "second_percent": 21, "third": null, "third_percent": 0, "fourth": null, "fourth_percent": 0, "nitrogen": 78}, "nominal_atomic_percent": {"Al": 8.89, "N": 45.0, "O": 12.69, "Si": 33.43}, "method": "The learned potential PET-MAD-S 1.6 cooled 6 melts of about 101 atoms (starting temperature 3800 to 4400 K) at 84 to 97 K/ps, with its pressure corrected to DFT's, to 45% of their starting temperature, and then to 300 K in a few ps. r²SCAN+rVV10 then relaxed each glass's atoms and volume at 0 K. Springs kept the hot anions from pairing. So fast a quench leaves more disorder than a real glass has, and the composition may really crystallise or unmix. VASP then calculated the cells in r²SCAN+rVV10 at one k-point, without spin. A cell counts as relaxed if no force is over 0.15 eV/Å. A learned potential proposes how the ions follow a strain or a field, and directions in which it slides are pinned. That can leave one cell's modulus a fifth too high. The moduli are Voigt's averages, an upper bound. Neighbours are counted within 1.32 times the cation's usual distance to its three nearest anions, and their means are over the cations. The mean bond length averages each kind of bond's median. The formation energy is from the elements' crystals and molecules, whose runs had their own cutoff and k-meshes, with no correction. The electrons' responses are plain r²SCAN's. The spectrum is VASP's, of independent electrons on a 2×2×2 mesh, with the empty bands raised by HSE06's shift. Tauc's line is fitted where α is 30,000 to 200,000 per cm, and no gap is given where it ends well below the cells' lowest transitions. The index is at 633 nm, from ε∞ in a finite field, with that spectrum's dispersion.", "check_against_measurements": {"summary": "Against measurements on dense films and bulk glasses of oxides and oxynitrides, this method's mean error, and its root-mean-square error in a change, were: density 1% low and 5% (45 cases); Young's modulus 18% low and 21% (29 cases); index 1% high and 3% (34 cases); dielectric constant κ 3% low and 37% (76 cases); Tauc gap 13% low and 23% (31 cases, and 1 with no value). Over amorphous materials of all sorts, they were 1% high and 2% for 50 bond lengths, and 1% high and 13% for 53 coordination numbers. No formation energy or thermal conductivity was compared.", "properties": {"density": {"bar": "met", "least_change_taken_as_resolved": "12%"}, "Young's modulus": {"bar": "missed, with an error in a change of 21% (23% among films), against a bar of 11% and 64% for predicting no change", "least_change_taken_as_resolved": "26%"}, "refractive index": {"bar": "missed, with an error in a change of 4.1% among films, against a bar of 3.5% and 19% for predicting no change", "least_change_taken_as_resolved": "7%"}, "dielectric constant κ": {"bar": "missed, with an error in a change of 37% (45% among films), against a bar of 15% and 90% for predicting no change", "least_change_taken_as_resolved": "45%"}, "Tauc gap": {"bar": "missed, with an error in a change of 23%, against a bar of 9% and 39% for predicting no change", "least_change_taken_as_resolved": "26%"}, "mean bond length": {"bar": "missed, with an error in a change of 2.7% among films, against a bar of 2% and 22% for predicting no change", "least_change_taken_as_resolved": "4%"}, "mean coordination number": {"bar": "missed, with an error in a change of 13% (15% among films), against a bar of 10% and 69% for predicting no change", "least_change_taken_as_resolved": "17%"}}}, "density_g_per_cm3": {"mean": 2.978, "standard_error": 0.028, "cells": 6}, "youngs_modulus_gpa": {"mean": 216.319, "standard_error": 4.345, "cells": 6}, "refractive_index": {"mean": 1.938, "standard_error": 0.01, "cells": 3}, "static_dielectric_constant": {"mean": 7.917, "standard_error": 0.196, "cells": 3}, "tauc_gap_ev": {"mean": 4.682, "standard_error": 0.008, "cells": 3}, "mean_coordination": {"mean": 3.98, "standard_error": 0.021, "cells": 6}, "mean_bond_length_angstrom": {"mean": 1.75, "standard_error": 0.001, "cells": 6}, "formation_energy_ev_per_atom": {"mean": -1.497, "standard_error": 0.014, "cells": 6}, "reuss_lower_bound_on_youngs_modulus_gpa": 210.787, "neighbours": {"Al": {"N": {"number": 3.222, "median_distance_angstrom": 1.875}, "O": {"number": 0.796, "median_distance_angstrom": 1.843}}, "N": {"Al": {"number": 0.64, "median_distance_angstrom": 1.875}, "Si": {"number": 2.46, "median_distance_angstrom": 1.732}}, "O": {"Al": {"number": 0.558, "median_distance_angstrom": 1.843}, "Si": {"number": 1.727, "median_distance_angstrom": 1.648}}, "Si": {"N": {"number": 3.312, "median_distance_angstrom": 1.732}, "O": {"number": 0.658, "median_distance_angstrom": 1.648}}}, "spectrum": {"note": "Near and below the gap it includes the defect states that so fast a quench leaves.", "photon_energy_ev": [3.7, 4.2, 4.7, 5.2, 5.7, 6.2, 6.7, 7.2, 7.7], "epsilon_2": [0.028, 0.04, 0.073, 0.222, 0.512, 0.784, 1.255, 1.784, 2.347]}, "notes_on_the_results": {"remarks": ["Cell 3 gave no response to a field. Its gap in r²SCAN is under 0.25 eV, which is too narrow for a finite field.", "HSE06's highest filled and lowest empty levels at Γ, which may be a defect's, lie 4.12, 4.21, 0.34, 4.28 eV apart in the cells. It puts the six levels on each side of the gap 0.87 eV further apart, on average, than r²SCAN does.", "Tauc's line is fitted to the cells' mean r²SCAN spectrum of independent electrons, raised by that much, where α is 30,000 to 200,000 cm⁻¹. α first reaches 10,000 cm⁻¹ at 4.95 eV and 100,000 cm⁻¹ at 6.20 eV, in the mean spectrum without one cell whose r²SCAN gap is under 1 eV and under half of the widest cell's.", "The cells' own indices are 1.955, 1.935, 1.922, and those cells' mean density is 2.968 g/cm³."]}, "run_times": ["melt and quench on the learned potential PET-MAD-S 1.6 (with VASP's single points, to correct its pressure), 6 runs (97 to 104 atoms): 2,746 to 5,376 s each on 4 vCPUs (AMD EPYC, Intel Xeon).", "r²SCAN+rVV10 relaxation in VASP, 6 runs (97 to 104 atoms): 244 to 735 s each on 16 vCPUs (AMD EPYC).", "r²SCAN response to a field in VASP, 3 runs (99 to 104 atoms): 413 to 783 s each on 16 vCPUs (AMD EPYC, Intel Xeon).", "r²SCAN+rVV10 force constants in VASP, 3 runs (99 to 104 atoms): 445 to 801 s each on 16 vCPUs (AMD EPYC).", "r²SCAN+rVV10 elastic constants in VASP, 6 runs (97 to 104 atoms): 750 to 3,866 s each on 16 vCPUs (AMD EPYC).", "HSE06 levels in VASP, 4 runs (99 to 104 atoms): 73 to 2,013 s each on 16 vCPUs (AMD EPYC, Intel Xeon).", "r²SCAN optical spectrum in VASP, 4 runs (99 to 104 atoms): 345 to 750 s each on 16 vCPUs (AMD EPYC, Intel Xeon).", "r²SCAN response to a field in VASP, with no result: 80 s on 16 vCPUs (AMD EPYC)."]}